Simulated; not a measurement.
{"formula": "InGaO3", "space_group": "P6_3/mmc", "property": "relaxed structure and ground state", "method": {"name": "RPBE", "program": "dft", "in_general": "The crystal is relaxed with density functional theory in a plane-wave PAW code, using RPBE, a GGA functional, with spin. DFT starts from a learned potential's guess (PET-MAD or PET-OMat) where that lies near the starting structure, and from the starting structure too where the guess goes far. A few collinear magnetic orders are tried wherever a moment survives, and the relaxation keeps the starting symmetry unless such an order lowers it. All this is at 0 K, for perfectly ordered crystals, without zero-point energy, spin–orbit coupling, a Hubbard U or long-range dispersion forces."}, "values": {"volume_Å3_per_atom": 12.29, "density_g_per_cm3": 6.28, "formation_energy_eV_per_atom": -1.525, "band_gap_eV": 1.25, "least_direct_gap_eV": 1.45, "magnetic_order": "none"}, "structure": {"cell": {"a": 3.393, "c": 12.33}, "sites": [["In", "2a", 0, 0, 0], ["Ga", "2c", "1/3", "2/3", 0.25], ["O", "2b", 0, 0, 0.25], ["O", "4f", "1/3", "2/3", 0.0872]], "relaxed_in": "RPBE", "starting_structure": "a measured one from the Crystallography Open Database", "before_relaxation": {"space_group": "P6_3/mmc", "cell": {"a": 3.31, "c": 12.039}, "sites": [["In", "2a", 0, 0, 0], ["Ga", "2c", "1/3", "2/3", 0.25], ["O", "2b", 0, 0, 0.25], ["O", "4f", "1/3", "2/3", 0.0861]]}}, "measured": ["Measured at an unlisted temperature: a = 3.310 Å and c = 12.039 Å (Shannon and Prewitt, Journal of Inorganic and Nuclear Chemistry 30, 1389, 1968; COD 4031807). The relaxed volume is 7.6% larger. In the measured cell, the relaxed fractional coordinates put every atom within 0.02 Å of its measured place."], "notes_on_the_results": {"notes": ["Relaxed InGaO₃: space group P6_3/mmc, 10 atoms in the primitive cell, 12.29 Å³ per atom, 6.28 g/cm³", "Neighbours: In has 6 O at 2.23 Å [InO₆ octahedron, angles 81 to 99°]. Ga has 5 O (3 at 1.96 and 2 at 2.01 Å) [GaO₅ trigonal bipyramid]. O1 has 3 Ga at 1.96 Å. O2 has 1 Ga at 2.01 Å and 3 In at 2.23 Å. The shortest In–In distance is 3.39 Å, Ga–Ga 3.39 Å and In–Ga 3.65 Å.", "Formation energy: −1.525 eV per atom, from tetragonal In (space group I4/mmm), α-Ga (space group Cmce) and O₂ molecules.", "Magnetism: no moments survive from a start with parallel spins.", "Band gap (RPBE): 1.25 eV, indirect, from a point near k = (0.25, 0, 0) to Γ. The least direct gap is 1.45 eV, at Γ. Here k is in the reciprocal axes of the conventional cell."]}, "run_times": {"this_calculation": ["RPBE single point, 2 runs (10 atoms): 5 s (363 k-points) and 6 s (98 k-points, spin-polarised) on 4 vCPUs (AMD EPYC).", "RPBE relaxation (10 atoms, 98 k-points, 6 steps): 7 s on 4 vCPUs (AMD EPYC).", "RPBE single point with band energies, 2 runs (10 atoms, 98 k-points): 4 s (bands at 13 k-points) and 7 s (bands at 58 k-points) on 4 vCPUs (AMD EPYC).", "Together these used 1.9 vCPU-minutes."]}}